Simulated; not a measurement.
{"formula": "Ca3PtAu2", "space_group": "Cmmm", "property": "Bader charges", "method": {"name": "r²SCAN, with Bader's analysis of the density", "program": "our DFT code", "known_error": "In our tests on over 100 crystals, our DFT code's and VASP's mean charges of an element differed by 0.01 e in the median, and by about 0.3 e at most, in perchlorates, where our DFT code's match a calculation with all the electrons."}, "notes": ["Sites are numbered by element in the order of the structure's list, and are given only where an element's atoms differ by 0.05 e or more.", "A Bader charge is not an oxidation state: in a salt it's usually smaller, and in an alloy it also counts how the atoms share the space.", "Our own script averages the atoms' charges, and gives any maximum of the density on a bond between two like atoms of a non-metal or metalloid to those atoms.", "Electrons between the atoms, as in an electride, count as an atom's unless the density has a maximum there.", "The values leave out spin–orbit coupling."], "structure": {"cell": {"a": 5.019, "b": 15.064, "c": 7.161}, "sites": [["Ca", "4k", 0, 0, 0.244], ["Ca", "8n", 0, 0.3304, 0.2401], ["Pt", "4i", 0, 0.1647, 0], ["Au", "2b", 0.5, 0, 0], ["Au", "2c", 0.5, 0, 0.5], ["Au", "4j", 0, 0.1661, 0.5]], "relaxed_in": "r²SCAN", "starting_structure": "a calculated one from the Alexandria database"}, "values": {"mean_charges_e": {"Ca": 1.38, "Pt": -1.59, "Au": -1.28}, "charges_of_unlike_sites_e": {"Au1": -1.25, "Au2": -1.3, "Au3": -1.27}, "mean_basin_volumes_Å3": {"Ca": 13.3, "Pt": 31.9, "Au": 31.7}}, "ground_state": {"method": "r²SCAN", "program": "our DFT code", "energy_above_hull_meV_per_atom": 40, "magnetic_order": "none"}, "run_times": {"this_property": ["Our DFT code, r²SCAN single point with Bader charges (12 atoms, 320 k-points): 43 s on 4 vCPUs (AMD EPYC)."]}}